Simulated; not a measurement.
{"formula": "Ti2AlC", "space_group": "P6_3/mmc", "property": "dilute substitutional solute", "of": {"solute": "Pd"}, "method": {"name": "r²SCAN supercell, relaxed in a fixed cell and corrected for its strain", "program": "dft", "known_error": "In pure non-magnetic metals, plain r²SCAN missed 22 measured heats of solution by 0.13 eV on average and up to 0.5, 32 changes of volume by 0.6 Å³ and up to 3.8, with transition metals' the worst, and 18 bindings with a vacancy by 0.07 eV and up to 0.2, and all three heats at saturation were 0.3 to 0.7 eV too high; no compound was checked."}, "notes": ["One atom of Pd took the place of one of Al or Ti or C in a supercell of 96 atoms that repeats every 10.6 Å, and the atoms were relaxed in the fixed cell. Each of three unlike sites was calculated."], "structure": {"cell": {"a": 3.055, "c": 13.717}, "sites": [["Ti", "4f", "1/3", "2/3", 0.5834], ["Al", "2c", "1/3", "2/3", 0.25], ["C", "2a", 0, 0, 0]], "relaxed_in": "r²SCAN", "starting_structure": "a calculated one from the Materials Project"}, "values": {"replaces": "Al", "heat_of_solution_from_its_element_eV": -0.28, "chemical_potential_of_the_replaced_atom_for_that_heat_from_its_element_eV": -0.83, "heat_of_solution_at_saturation_eV": 1.23, "change_of_volume_Å3_per_solute_atom": -2.0, "strongest_binding_with_a_neighbouring_vacancy_that_is_not_rare_at_that_chemical_potential_eV": 0.14, "that_vacancy_is_of": "C"}, "ground_state": {"method": "r²SCAN", "program": "dft", "energy_above_hull_meV_per_atom": 0, "magnetic_order": "none"}, "notes_on_the_results": {"notes": ["Its heat of solution on Al is −0.28 eV, counted from fcc Pd (space group Fm-3m, ferromagnetic in r²SCAN, unlike the real metal; the moments lower that metal by about 10 meV per Pd atom), so dissolving it gives off heat. That is for the growth of the host that favours the solute most, with a chemical potential, counted from the element at 0 K, of −0.83 eV for Al, in equilibrium with solid Ti₃C₂ from Alexandria and solid Ti₃AlC from the Materials Project. The heat would be 1.58 eV on Ti and 3.78 eV on C, in the growth that favours each. So those differences needn't be site preferences. The Pd prefers the site of Al to that of Ti by 2.36 eV where the host is grown poorest in Al, the site of Al to that of Ti by 1.40 eV where it is poorest in Ti, and the site of Al to that of Ti by 2.26 eV where it is poorest in C. At saturation the heat on Al is 1.23 eV, with chemical potentials, counted from the elements at 0 K, of −1.46 eV for Pd and −0.78 eV for Al, in equilibrium with solid Ti₃PdAl₂C (structure by analogy) and solid Ti₃C₂ from Alexandria. That heat depends on how stable solid Ti₃PdAl₂C and solid Ti₃C₂ really are, for which only a predicted structure was used. The higher the heat at saturation, the less dissolves.", "With the Pd on Al, relaxing moves the nearest atoms: 6 Ti by under 0.01 Å; 6 Al by 0.08 Å inwards. The Pd stays on the site, and as nearest neighbours has 6 Ti at 2.89 Å and 6 Al at 2.97 Å. By the cell's stress and the host's bulk modulus, each atom of Pd would shrink the crystal by 2.0 Å³, or 15% of a mean atom's volume. The Pd has next to no moment.", "On Ti the Pd would change the volume by −3.9 Å³, and has 3 C at 2.28 Å and 3 Al at 2.72 Å. On C it would change the volume by +11.8 Å³, ends 0.70 Å off the site, and has 6 Ti at 2.28 to 2.72 Å and 2 C at 2.42 Å.", "Its binding energy with a vacancy of C at 3.86 Å is 0.14 eV, so they attract. There the Pd, which is on Al, moves 0.10 Å towards the empty site. With other neighbours it is 0.44 eV for Ti at 2.89 Å and 0.16 eV for Al at 3.06 Å. Each is counted from the solute and the vacancy in cells of their own, with every cell corrected for its strain. A lone vacancy takes 1.30 eV on C, 2.21 eV on Al and 5.34 eV on Ti, in the growth for which the heat of solution is given. The vacancies' order may differ at other chemical potentials. No other form of a vacancy was sought, such as one in which another element's atom has moved in or two neighbours have bonded, and that can be much cheaper. A kind that takes over 0.3 eV more than the cheapest is rare, and its binding doesn't count.", "No site between the atoms was calculated. Each cell without a vacancy was relaxed again after the Pd had been pushed 0.3 Å off its place, so that no symmetry could hold it. That lowered the cell's energy by 0.69 eV for the lone Pd on C, and the results above are for that form. The cells with a vacancy kept their starting symmetry. A lower form may still have been missed. Zero-point motion and the entropy of vibrations are left out."]}, "run_times": {"this_property": ["Choice of a supercell: 2 s on 16 vCPUs (Intel Xeon).", "r²SCAN single point, 4 runs: from 13 s (8 atoms, 2,160 k-points) to 5.7 min (95 atoms, 18 k-points, spin-polarised) on 4 vCPUs, summing to 6.4 min.", "r²SCAN single point, 22 runs: from 54 s (96 atoms, 18 k-points, spin-polarised) to 15 min (96 atoms, 180 k-points) on 16 vCPUs, summing to 1.7 h.", "r²SCAN relaxation in a fixed cell, 22 runs (18 k-points): from 36 s (96 atoms, 4 steps) to 9.0 min (96 atoms, 8 steps) on 16 vCPUs, summing to 48 min.", "Together these used 40 vCPU-hours.", "Its runs, timed or not, include those on the perfect crystal, but not any shared ones behind its elements' energies and its competing phases."]}}